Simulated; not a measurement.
{"formula": "AgCuNi2F8", "space_group": "Cmmm", "property": "lattice thermal conductivity", "of": {"temperature_K": 300}, "method": {"name": "harmonic phonons by finite displacements in r²SCAN+U", "program": "Our DFT code for the forces and phonopy 4.13 for the interpolation, with our own scripts for the force constants and sums", "known_error": "In our tests of r²SCAN, 11 of 136 crystals with a measured structure had an imaginary mode, and in 7 crystals whose lowest mode was at 20i to 73i cm⁻¹, VASP's lay within 9 cm⁻¹ of it."}, "notes": ["The electrons are smeared by 0.15 eV, which weakens any anomaly that comes from the Fermi surface.", "r²SCAN can invent an imaginary mode in a magnetic metal: in our test it gave a stable ferromagnet (hcp Co) a large one, in two programs.", "The k-points can move a metal's low modes far: in our tests a denser mesh raised one by half in one metal, and made a large imaginary one real in another.", "Wavevectors q are in the reciprocal axes of the conventional cell.", "The remaining notes are on the crystal's structure and ground state.", "r²SCAN+U can choose the wrong magnetic order, or give one to a crystal that really has none."], "caution": "The crystal's structure or ground state is in some doubt; see the notes after the results.", "structure": {"cell": {"a": 6.643, "b": 6.77, "c": 6.415}, "sites": [["Ag", "2a", 0, 0, 0], ["Cu", "2d", 0, 0, 0.5], ["Ni", "4l", 0, 0.5, 0.2601], ["F", "4i", 0, 0.3207, 0], ["F", "4j", 0, 0.308, 0.5], ["F", "8o", 0.2024, 0, 0.286]], "relaxed_in": "r²SCAN+U (U = 2.4 eV on Ni)", "starting_structure": "a calculated one from the Alexandria database"}, "values": {"conductivity_W_per_m_K": null}, "ground_state": {"method": "r²SCAN+U", "program": "our DFT code", "energy_above_hull_meV_per_atom": 45, "magnetic_order": "ferrimagnetic"}, "notes_on_the_results": {"notes": ["No conductivity was calculated, since the Boltzmann equation needs every phonon to be real.", "There are imaginary modes at 1 of the 6 wavevectors that were calculated. The lowest calculated mode is 60i cm⁻¹ at q = (1/2, 1/2, 0). It has 71% of its kinetic energy on F and 29% on Ni, and moves the atoms mostly along c. F moves furthest. So the crystal, as calculated, would distort at 0 K, unless zero-point motion prevents it. Heat can make such a structure stable, which harmonic phonons can't show.", "The remaining notes are on the crystal's structure and ground state.", "The ground state's Fermi level lies about 0.3 eV below a gap of about 0.4 eV, with 1 hole between them for every 12 atoms.", "The crystal comes out as a metal with its U, which suits insulators: a U favours moments, and an order of charges or orbitals that would open a gap can be missed."]}, "run_times": {"this_property": ["Our DFT code, r²SCAN+U single point, 70 runs (spin-polarised): from 17 s (12 atoms, 512 k-points) to 4.7 min (24 atoms, 600 k-points) on 16 vCPUs (AMD EPYC), summing to 2.3 h.", "phonopy, phonon spectrum and thermal properties from given force constants (12 atoms): 2 s on 4 vCPUs (AMD EPYC).", "phonopy, phonon density of states from given force constants (12 atoms): 2 s on 4 vCPUs (AMD EPYC).", "Together these used 37 vCPU-hours."]}}